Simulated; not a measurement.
{"material": "amorphous Ta₀.₆Al₀.₄O₂.₁ on GaN", "family": "amorphous insulators on GaN and silicon carbide", "design": {"channel": "GaN", "host": "Ta", "guest": "Al", "share": 0.4, "nitrogen": 0}, "what": "one periodic stack of amorphous Ta₀.₆Al₀.₄O₂.₁ and GaN(0001), with two interfaces", "formula": "Al14Ga120Ta22H18N120O85", "method": "Quenched from the melt with the learned potential PET-MAD, and partly relaxed in r²SCAN with the channel's inner planes held. The barriers use this stack's line-up, HSE06 edges for the channel, and dielectric-dependent PBE0 edges for the vibrating glass. The channel is two mirrored halves, whose backs are capped with hydrogen and face each other across a gap.", "check_against_measurements": {"summary": "Barriers for holes were compared with 18 photoemission values from three groups, mostly of simple oxides on GaN. A change of insulator within one group's values was 0.63 eV off, against 1.03 eV for predicting no change, but among the metal oxides alone it was hardly better than predicting no change. Barriers for electrons failed the same check (1.6 eV off, no better than no change), and oxynitrides, the interface's own dipole and the other properties are unchecked.", "properties": {"barrier for holes": {"bar": "missed, with an error in a change of 0.63 eV, where 0.5 was allowed and predicting no change gives 1.03", "least_change_taken_as_resolved": "0.65 eV"}}, "failed": {"barrier for electrons": "an error in a change of 1.63 eV, against a bar of 0.50 and 1.60 for predicting no change"}}, "known_limit": "Against 12 measured cases on GaN and SiC, ten of this method's conduction edges were within about 0.8 eV, as often high as low. MgO's was about 3 eV too low, and that of an oxide of Al and Ti 1.5 eV too high. So a change in the barrier for electrons between insulators was no better than predicting none.", "caveats": ["By our own rule, a cell is partly crystallised if its cations' strongest Bragg peak is over half a perfect crystal's. Glassy ones have 0.15 to 0.4 of it, and some lie between.", "The hybrid's gaps of these glasses can miss those of real films by about 2 eV either way. Silica's is 9.9 eV against a measured 8.9 (Afanas'ev and Stesmans, 2000), and MgO's barriers on GaN are 2.3 eV for holes and 0.1 for electrons, against a measured 1.2 and 2.8 (Supardan and colleagues, 2019)."], "against_photoemission": "This very pair wasn't compared. In the check's Ta₂O₅ on GaN, the insulator's conduction edge over the channel's valence edge is 0.78 eV above one group's measured value, and the barrier for holes is 0.44 eV above one group's measured value. This design may miss by another amount.", "quench_ps": 13.8, "partly_crystallised": false, "strongest_bragg_peak_of_the_cations": 0.236, "barriers_ev": {"electrons": 1.799, "holes": 1.416}, "r2scan_gap_at_one_k_point_ev": 2.19, "largest_force_left_ev_angstrom": 0.129, "structure_from_learned_potential": {"lattice_angstrom": [[9.567, 5.524, 0.0], [-9.567, 5.524, 0.0], [0.0, 0.0, 46.501]], "sites_fractional": [["Ga", 0.9982, 0.5002, 0.604], ["Ga", 0.1691, 0.8331, 0.6032], ["Ga", 0.9984, 0.0031, 0.6026], ["Ga", 0.1671, 0.3337, 0.6014], ["Ga", 0.3364, 0.6665, 0.5996], ["Ga", 0.3265, 0.1636, 0.6067], ["Ga", 0.5038, 0.5043, 0.6047], ["Ga", 0.6667, 0.8341, 0.603], ["Ga", 0.4973, 0.0057, 0.6072], ["Ga", 0.6695, 0.3336, 0.6038], ["Ga", 0.8317, 0.6678, 0.6019], ["Ga", 0.8286, 0.1648, 0.6024], ["N", 0.166, 0.6651, 0.5889], ["N", 0.3321, 0.0028, 0.5907], ["N", 0.1676, 0.1667, 0.5891], ["N", 0.3364, 0.4991, 0.5885], ["N", 0.501, 0.8402, 0.5907], ["N", 0.4974, 0.3318, 0.5926], ["N", 0.6641, 0.6673, 0.5885], ["N", 0.8315, 0.9997, 0.5885], ["N", 0.6621, 0.1645, 0.5892], ["N", 0.8346, 0.5018, 0.5894], ["N", 0.0025, 0.8357, 0.5906], ["N", 0.9981, 0.3335, 0.5903], ["Ga", 0.1658, 0.6663, 0.5472], ["Ga", 0.3341, 0.0011, 0.5485], ["Ga", 0.1676, 0.1662, 0.5475], ["Ga", 0.3344, 0.4996, 0.547], ["Ga", 0.5013, 0.8361, 0.5481], ["Ga", 0.4991, 0.3327, 0.549], ["Ga", 0.6657, 0.6666, 0.5472], ["Ga", 0.8331, 0.9999, 0.5472], ["Ga", 0.6653, 0.1657, 0.5478], ["Ga", 0.8335, 0.4999, 0.5476], ["Ga", 0.0007, 0.8339, 0.5479], ["Ga", 0.9994, 0.3334, 0.5477], ["N", 0.0, 0.5, 0.5338], ["N", 0.1667, 0.8333, 0.5338], ["N", 0.0, 0.0, 0.5338], ["N", 0.1667, 0.3333, 0.5338], ["N", 0.3333, 0.6667, 0.5338], ["N", 0.3333, 0.1667, 0.5338], ["N", 0.5, 0.5, 0.5338], ["N", 0.6667, 0.8333, 0.5338], ["N", 0.5, 0.0, 0.5338], ["N", 0.6667, 0.3333, 0.5338], ["N", 0.8333, 0.6667, 0.5338], ["N", 0.8333, 0.1667, 0.5338], ["Ga", 0.0, 0.5, 0.4917], ["Ga", 0.1667, 0.8333, 0.4917], ["Ga", 0.0, 0.0, 0.4917], ["Ga", 0.1667, 0.3333, 0.4917], ["Ga", 0.3333, 0.6667, 0.4917], ["Ga", 0.3333, 0.1667, 0.4917], ["Ga", 0.5, 0.5, 0.4917], ["Ga", 0.6667, 0.8333, 0.4917], ["Ga", 0.5, 0.0, 0.4917], ["Ga", 0.6667, 0.3333, 0.4917], ["Ga", 0.8333, 0.6667, 0.4917], ["Ga", 0.8333, 0.1667, 0.4917], ["N", 0.1667, 0.6667, 0.4779], ["N", 0.3333, 1.0, 0.4779], ["N", 0.1667, 0.1667, 0.4779], ["N", 0.3333, 0.5, 0.4779], ["N", 0.5, 0.8333, 0.4779], ["N", 0.5, 0.3333, 0.4779], ["N", 0.6667, 0.6667, 0.4779], ["N", 0.8333, 1.0, 0.4779], ["N", 0.6667, 0.1667, 0.4779], ["N", 0.8333, 0.5, 0.4779], ["N", 0.0, 0.8333, 0.4779], ["N", 1.0, 0.3333, 0.4779], ["Ga", 0.1667, 0.6667, 0.4358], ["Ga", 0.3333, 1.0, 0.4358], ["Ga", 0.1667, 0.1667, 0.4358], ["Ga", 0.3333, 0.5, 0.4358], ["Ga", 0.5, 0.8333, 0.4358], ["Ga", 0.5, 0.3333, 0.4358], ["Ga", 0.6667, 0.6667, 0.4358], ["Ga", 0.8333, 1.0, 0.4358], ["Ga", 0.6667, 0.1667, 0.4358], ["Ga", 0.8333, 0.5, 0.4358], ["Ga", 0.0, 0.8333, 0.4358], ["Ga", 1.0, 0.3333, 0.4358], ["N", 0.0, 0.5, 0.4221], ["N", 0.1667, 0.8333, 0.4221], ["N", 0.0, 0.0, 0.4221], ["N", 0.1667, 0.3333, 0.4221], ["N", 0.3333, 0.6667, 0.4221], ["N", 0.3333, 0.1667, 0.4221], ["N", 0.5, 0.5, 0.4221], ["N", 0.6667, 0.8333, 0.4221], ["N", 0.5, 0.0, 0.4221], ["N", 0.6667, 0.3333, 0.4221], ["N", 0.8333, 0.6667, 0.4221], ["N", 0.8333, 0.1667, 0.4221], ["Ga", 0.0, 0.5, 0.38], ["Ga", 0.1667, 0.8333, 0.38], ["Ga", 0.0, 0.0, 0.38], ["Ga", 0.1667, 0.3333, 0.38], ["Ga", 0.3333, 0.6667, 0.38], ["Ga", 0.3333, 0.1667, 0.38], ["Ga", 0.5, 0.5, 0.38], ["Ga", 0.6667, 0.8333, 0.38], ["Ga", 0.5, 0.0, 0.38], ["Ga", 0.6667, 0.3333, 0.38], ["Ga", 0.8333, 0.6667, 0.38], ["Ga", 0.8333, 0.1667, 0.38], ["N", 0.1667, 0.6667, 0.3662], ["N", 0.3333, 1.0, 0.3662], ["N", 0.1667, 0.1667, 0.3662], ["N", 0.3333, 0.5, 0.3662], ["N", 0.5, 0.8333, 0.3662], ["N", 0.5, 0.3333, 0.3662], ["N", 0.6667, 0.6667, 0.3662], ["N", 0.8333, 1.0, 0.3662], ["N", 0.6667, 0.1667, 0.3662], ["N", 0.8333, 0.5, 0.3662], ["N", 0.0, 0.8333, 0.3662], ["N", 1.0, 0.3333, 0.3662], ["H", 0.3333, 1.0, 0.3443], ["H", 0.1667, 0.1667, 0.3443], ["H", 0.3333, 0.5, 0.3443], ["H", 0.5, 0.8333, 0.3443], ["H", 0.6667, 0.6667, 0.3443], ["H", 0.6667, 0.1667, 0.3443], ["H", 0.8333, 0.5, 0.3443], ["H", 0.0, 0.8333, 0.3443], ["H", 1.0, 0.3333, 0.3443], ["Ga", 0.9894, 0.4947, 0.0006], ["Ga", 0.1667, 0.832, 0.9982], ["Ga", 0.0038, 0.9972, 0.9989], ["Ga", 0.1619, 0.337, 0.0003], ["Ga", 0.3331, 0.6673, 0.0006], ["Ga", 0.3306, 0.167, 0.9984], ["Ga", 0.4937, 0.4978, 0.0033], ["Ga", 0.6653, 0.834, 0.9993], ["Ga", 0.4981, 0.9944, 0.9983], ["Ga", 0.6572, 0.329, 0.0015], ["Ga", 0.8324, 0.6676, 0.0028], ["Ga", 0.8316, 0.1621, 0.0007], ["N", 0.1607, 0.6626, 0.0124], ["N", 0.3329, 0.0005, 0.0125], ["N", 0.1653, 0.1701, 0.0124], ["N", 0.3264, 0.4999, 0.0154], ["N", 0.4995, 0.831, 0.0146], ["N", 0.4926, 0.3294, 0.0151], ["N", 0.6638, 0.6669, 0.0136], ["N", 0.8369, 0.9976, 0.0134], ["N", 0.6637, 0.1633, 0.0128], ["N", 0.8259, 0.4963, 0.0149], ["N", 0.0023, 0.8322, 0.0142], ["N", 0.9942, 0.3311, 0.0143], ["Ga", 0.166, 0.6666, 0.0552], ["Ga", 0.3337, 0.0003, 0.0549], ["Ga", 0.167, 0.1673, 0.0551], ["Ga", 0.3318, 0.5001, 0.0566], ["Ga", 0.5002, 0.8332, 0.0559], ["Ga", 0.4985, 0.332, 0.0564], ["Ga", 0.6663, 0.6675, 0.056], ["Ga", 0.8343, 0.9994, 0.0555], ["Ga", 0.6659, 0.1656, 0.0554], ["Ga", 0.8326, 0.4992, 0.0564], ["Ga", 0.0015, 0.834, 0.0559], ["Ga", 0.9995, 0.3331, 0.0561], ["N", 0.0, 0.5, 0.0696], ["N", 0.1667, 0.8333, 0.0696], ["N", 0.0, 0.0, 0.0696], ["N", 0.1667, 0.3333, 0.0696], ["N", 0.3333, 0.6667, 0.0696], ["N", 0.3333, 0.1667, 0.0696], ["N", 0.5, 0.5, 0.0696], ["N", 0.6667, 0.8333, 0.0696], ["N", 0.5, 0.0, 0.0696], ["N", 0.6667, 0.3333, 0.0696], ["N", 0.8333, 0.6667, 0.0696], ["N", 0.8333, 0.1667, 0.0696], ["Ga", 0.0, 0.5, 0.1117], ["Ga", 0.1667, 0.8333, 0.1117], ["Ga", 0.0, 0.0, 0.1117], ["Ga", 0.1667, 0.3333, 0.1117], ["Ga", 0.3333, 0.6667, 0.1117], ["Ga", 0.3333, 0.1667, 0.1117], ["Ga", 0.5, 0.5, 0.1117], ["Ga", 0.6667, 0.8333, 0.1117], ["Ga", 0.5, 0.0, 0.1117], ["Ga", 0.6667, 0.3333, 0.1117], ["Ga", 0.8333, 0.6667, 0.1117], ["Ga", 0.8333, 0.1667, 0.1117], ["N", 0.1667, 0.6667, 0.1255], ["N", 0.3333, 1.0, 0.1255], ["N", 0.1667, 0.1667, 0.1255], ["N", 0.3333, 0.5, 0.1255], ["N", 0.5, 0.8333, 0.1255], ["N", 0.5, 0.3333, 0.1255], ["N", 0.6667, 0.6667, 0.1255], ["N", 0.8333, 1.0, 0.1255], ["N", 0.6667, 0.1667, 0.1255], ["N", 0.8333, 0.5, 0.1255], ["N", 0.0, 0.8333, 0.1255], ["N", 1.0, 0.3333, 0.1255], ["Ga", 0.1667, 0.6667, 0.1676], ["Ga", 0.3333, 1.0, 0.1676], ["Ga", 0.1667, 0.1667, 0.1676], ["Ga", 0.3333, 0.5, 0.1676], ["Ga", 0.5, 0.8333, 0.1676], ["Ga", 0.5, 0.3333, 0.1676], ["Ga", 0.6667, 0.6667, 0.1676], ["Ga", 0.8333, 1.0, 0.1676], ["Ga", 0.6667, 0.1667, 0.1676], ["Ga", 0.8333, 0.5, 0.1676], ["Ga", 0.0, 0.8333, 0.1676], ["Ga", 1.0, 0.3333, 0.1676], ["N", 0.0, 0.5, 0.1813], ["N", 0.1667, 0.8333, 0.1813], ["N", 0.0, 0.0, 0.1813], ["N", 0.1667, 0.3333, 0.1813], ["N", 0.3333, 0.6667, 0.1813], ["N", 0.3333, 0.1667, 0.1813], ["N", 0.5, 0.5, 0.1813], ["N", 0.6667, 0.8333, 0.1813], ["N", 0.5, 0.0, 0.1813], ["N", 0.6667, 0.3333, 0.1813], ["N", 0.8333, 0.6667, 0.1813], ["N", 0.8333, 0.1667, 0.1813], ["Ga", 0.0, 0.5, 0.2234], ["Ga", 0.1667, 0.8333, 0.2234], ["Ga", 0.0, 0.0, 0.2234], ["Ga", 0.1667, 0.3333, 0.2234], ["Ga", 0.3333, 0.6667, 0.2234], ["Ga", 0.3333, 0.1667, 0.2234], ["Ga", 0.5, 0.5, 0.2234], ["Ga", 0.6667, 0.8333, 0.2234], ["Ga", 0.5, 0.0, 0.2234], ["Ga", 0.6667, 0.3333, 0.2234], ["Ga", 0.8333, 0.6667, 0.2234], ["Ga", 0.8333, 0.1667, 0.2234], ["N", 0.1667, 0.6667, 0.2372], ["N", 0.3333, 1.0, 0.2372], ["N", 0.1667, 0.1667, 0.2372], ["N", 0.3333, 0.5, 0.2372], ["N", 0.5, 0.8333, 0.2372], ["N", 0.5, 0.3333, 0.2372], ["N", 0.6667, 0.6667, 0.2372], ["N", 0.8333, 1.0, 0.2372], ["N", 0.6667, 0.1667, 0.2372], ["N", 0.8333, 0.5, 0.2372], ["N", 0.0, 0.8333, 0.2372], ["N", 1.0, 0.3333, 0.2372], ["H", 0.3333, 1.0, 0.2591], ["H", 0.1667, 0.1667, 0.2591], ["H", 0.3333, 0.5, 0.2591], ["H", 0.5, 0.8333, 0.2591], ["H", 0.6667, 0.6667, 0.2591], ["H", 0.6667, 0.1667, 0.2591], ["H", 0.8333, 0.5, 0.2591], ["H", 0.0, 0.8333, 0.2591], ["H", 1.0, 0.3333, 0.2591], ["Al", 0.7929, 0.4687, 0.7162], ["Ta", 0.8804, 0.1288, 0.7896], ["O", 0.16, 0.8369, 0.8276], ["O", 0.7308, 0.2586, 0.775], ["O", 0.3828, 0.4356, 0.7478], ["O", 0.3515, 0.9743, 0.9166], ["O", 0.3401, 0.6656, 0.9605], ["O", 0.7786, 0.5843, 0.6926], ["O", 0.8922, 0.5495, 0.9082], ["O", 0.9912, 0.3219, 0.7829], ["O", 0.3325, 0.1715, 0.9574], ["Ta", 0.7115, 0.0025, 0.9339], ["O", 0.7963, 0.7934, 0.8307], ["Ta", 0.5346, 0.1025, 0.8952], ["O", 0.5066, 0.5278, 0.6454], ["O", 0.6695, 0.1625, 0.9239], ["Ta", 0.9197, 0.2749, 0.8692], ["O", 0.2039, 0.8164, 0.6422], ["O", 0.5295, 0.5801, 0.7011], ["O", 0.0537, 0.9932, 0.8563], ["O", 0.6848, 0.9691, 0.7914], ["O", 0.956, 0.3215, 0.9081], ["Al", 0.6625, 0.914, 0.7533], ["O", 0.196, 0.0266, 0.7891], ["O", 0.8504, 0.0073, 0.91], ["Ta", 0.422, 0.7616, 0.8779], ["O", 0.5147, 0.3026, 0.8058], ["Al", 0.9557, 0.9428, 0.8927], ["O", 0.9264, 0.5153, 0.7429], ["O", 0.5538, 0.9109, 0.908], ["O", 0.4617, 0.9579, 0.8628], ["Ta", 0.2564, 0.4328, 0.7195], ["Ta", 0.3132, 0.7781, 0.7329], ["O", 0.8051, 0.3393, 0.6973], ["O", 0.8059, 0.4907, 0.805], ["Ta", 0.0571, 0.9259, 0.8142], ["O", 0.2535, 0.538, 0.6857], ["O", 0.4423, 0.473, 0.9655], ["Al", 0.9966, 0.1272, 0.7259], ["O", 0.9876, 0.4443, 0.8517], ["O", 0.0295, 0.5239, 0.6443], ["O", 0.5062, 0.9553, 0.9606], ["O", 0.9348, 0.7728, 0.79], ["O", 0.521, 0.0618, 0.8091], ["O", 0.6607, 0.762, 0.745], ["O", 0.7146, 0.126, 0.8715], ["Al", 0.976, 0.3278, 0.9451], ["O", 0.8234, 0.1651, 0.8271], ["O", 0.6141, 0.5905, 0.7847], ["O", 0.7158, 0.0503, 0.6896], ["O", 0.5983, 0.8427, 0.8461], ["Ta", 0.2516, 0.0333, 0.7445], ["O", 0.2771, 0.3251, 0.6887], ["Al", 0.168, 0.1663, 0.8697], ["O", 0.7072, 0.3298, 0.6414], ["Ta", 0.8193, 0.9979, 0.6661], ["Ta", 0.0973, 0.645, 0.8356], ["O", 0.2781, 0.0136, 0.7048], ["O", 0.3309, 0.2693, 0.8548], ["O", 0.3328, 0.6395, 0.6396], ["Ta", 0.1942, 0.66, 0.66], ["O", 0.1451, 0.1004, 0.9056], ["O", 0.8517, 0.6624, 0.9633], ["O", 0.5302, 0.1916, 0.6885], ["Ta", 0.9026, 0.4351, 0.7783], ["O", 0.4609, 0.2265, 0.9066], ["O", 0.5086, 0.6556, 0.8811], ["O", 0.6303, 0.3506, 0.9626], ["O", 0.2823, 0.1336, 0.6481], ["O", 0.6298, 0.545, 0.845], ["O", 0.1973, 0.3357, 0.6404], ["O", 0.9276, 0.4458, 0.9613], ["O", 0.6857, 0.8381, 0.6426], ["O", 0.8007, 0.1395, 0.6415], ["O", 0.988, 0.0619, 0.8031], ["O", 0.0806, 0.3104, 0.7304], ["Ta", 0.5753, 0.5662, 0.7411], ["O", 0.2718, 0.6007, 0.7419], ["Al", 0.1501, 0.1801, 0.6621], ["O", 0.8037, 0.6683, 0.64], ["O", 0.3034, 0.7088, 0.9097], ["Al", 0.3544, 0.8289, 0.9402], ["Al", 0.9165, 0.6917, 0.888], ["O", 0.2081, 0.8446, 0.9585], ["Ta", 0.6939, 0.6603, 0.6708], ["O", 0.808, 0.7688, 0.8855], ["Al", 0.5524, 0.1941, 0.7835], ["Ta", 0.1854, 0.989, 0.9339], ["Ta", 0.6873, 0.2055, 0.671], ["Al", 0.6684, 0.725, 0.8599], ["O", 0.6631, 0.4612, 0.7399], ["O", 0.0623, 0.9838, 0.9619], ["O", 0.0732, 0.5809, 0.7983], ["Ta", 0.7941, 0.5041, 0.9423], ["O", 0.6387, 0.4998, 0.922], ["O", 0.5035, 0.8938, 0.7393], ["O", 0.4334, 0.1524, 0.7554], ["O", 0.0377, 0.844, 0.9088], ["O", 0.6961, 0.8689, 0.9604], ["O", 0.2689, 0.6726, 0.851], ["O", 0.8538, 0.1626, 0.9605], ["Al", 0.3751, 0.0729, 0.6708], ["Ta", 0.4616, 0.3516, 0.9335], ["O", 0.4874, 0.038, 0.6463], ["O", 0.9966, 0.0444, 0.641], ["Ta", 0.5142, 0.3441, 0.8433], ["O", 0.1453, 0.3793, 0.9604], ["O", 0.2291, 0.7516, 0.697], ["Ta", 0.7624, 0.6381, 0.808], ["O", 0.219, 0.8459, 0.7545], ["O", 0.9477, 0.6572, 0.8536], ["O", 0.0589, 0.2347, 0.8638], ["O", 0.3418, 0.4087, 0.918], ["O", 0.5858, 0.249, 0.8625], ["Al", 0.3172, 0.5045, 0.9462], ["O", 0.0006, 0.1159, 0.6885], ["Ta", 0.6253, 0.0189, 0.8337], ["O", 0.1161, 0.085, 0.7398], ["O", 0.7926, 0.8379, 0.689], ["O", 0.8427, 0.059, 0.7481], ["Al", 0.3369, 0.4768, 0.66]]}, "structure_after_r2scan": {"lattice_angstrom": [[9.567, 5.524, 0.0], [-9.567, 5.524, 0.0], [0.0, 0.0, 46.501]], "sites_fractional": [["Ga", 0.0017, 0.5019, 0.6049], ["Ga", 0.1718, 0.8335, 0.6033], ["Ga", 0.001, 0.0042, 0.6028], ["Ga", 0.1694, 0.3343, 0.6015], ["Ga", 0.3382, 0.6675, 0.5992], ["Ga", 0.3294, 0.1645, 0.6064], ["Ga", 0.5063, 0.5056, 0.6049], ["Ga", 0.6694, 0.836, 0.6031], ["Ga", 0.4999, 0.007, 0.6068], ["Ga", 0.673, 0.3344, 0.6039], ["Ga", 0.8333, 0.6684, 0.6022], ["Ga", 0.8315, 0.1659, 0.6026], ["N", 0.1678, 0.6657, 0.5887], ["N", 0.3342, 0.0035, 0.5904], ["N", 0.1698, 0.1675, 0.589], ["N", 0.3388, 0.4998, 0.5885], ["N", 0.5034, 0.8412, 0.5906], ["N", 0.5008, 0.3334, 0.5927], ["N", 0.6661, 0.6687, 0.5887], ["N", 0.8346, 0.0012, 0.5885], ["N", 0.6653, 0.1655, 0.5891], ["N", 0.838, 0.5034, 0.5897], ["N", 0.0044, 0.8363, 0.5908], ["N", 0.0008, 0.3352, 0.5905], ["Ga", 0.1657, 0.6662, 0.5472], ["Ga", 0.3343, 0.0012, 0.5484], ["Ga", 0.1677, 0.1664, 0.5475], ["Ga", 0.3347, 0.4995, 0.547], ["Ga", 0.5017, 0.8365, 0.5481], ["Ga", 0.4996, 0.333, 0.5491], ["Ga", 0.6659, 0.6667, 0.5474], ["Ga", 0.8334, 0.0002, 0.5473], ["Ga", 0.6657, 0.1658, 0.5478], ["Ga", 0.8342, 0.5002, 0.5478], ["Ga", 0.0009, 0.834, 0.5481], ["Ga", 0.9997, 0.3338, 0.548], ["N", 0.0, 0.5, 0.5338], ["N", 0.1667, 0.8333, 0.5338], ["N", 0.0, 0.0, 0.5338], ["N", 0.1667, 0.3333, 0.5338], ["N", 0.3333, 0.6667, 0.5338], ["N", 0.3333, 0.1667, 0.5338], ["N", 0.5, 0.5, 0.5338], ["N", 0.6667, 0.8333, 0.5338], ["N", 0.5, 0.0, 0.5338], ["N", 0.6667, 0.3333, 0.5338], ["N", 0.8333, 0.6667, 0.5338], ["N", 0.8333, 0.1667, 0.5338], ["Ga", 0.0, 0.5, 0.4917], ["Ga", 0.1667, 0.8333, 0.4917], ["Ga", 0.0, 0.0, 0.4917], ["Ga", 0.1667, 0.3333, 0.4917], ["Ga", 0.3333, 0.6667, 0.4917], ["Ga", 0.3333, 0.1667, 0.4917], ["Ga", 0.5, 0.5, 0.4917], ["Ga", 0.6667, 0.8333, 0.4917], ["Ga", 0.5, 0.0, 0.4917], ["Ga", 0.6667, 0.3333, 0.4917], ["Ga", 0.8333, 0.6667, 0.4917], ["Ga", 0.8333, 0.1667, 0.4917], ["N", 0.1667, 0.6667, 0.4779], ["N", 0.3333, 1.0, 0.4779], ["N", 0.1667, 0.1667, 0.4779], ["N", 0.3333, 0.5, 0.4779], ["N", 0.5, 0.8333, 0.4779], ["N", 0.5, 0.3333, 0.4779], ["N", 0.6667, 0.6667, 0.4779], ["N", 0.8333, 1.0, 0.4779], ["N", 0.6667, 0.1667, 0.4779], ["N", 0.8333, 0.5, 0.4779], ["N", 0.0, 0.8333, 0.4779], ["N", 1.0, 0.3333, 0.4779], ["Ga", 0.1667, 0.6667, 0.4358], ["Ga", 0.3333, 1.0, 0.4358], ["Ga", 0.1667, 0.1667, 0.4358], ["Ga", 0.3333, 0.5, 0.4358], ["Ga", 0.5, 0.8333, 0.4358], ["Ga", 0.5, 0.3333, 0.4358], ["Ga", 0.6667, 0.6667, 0.4358], ["Ga", 0.8333, 1.0, 0.4358], ["Ga", 0.6667, 0.1667, 0.4358], ["Ga", 0.8333, 0.5, 0.4358], ["Ga", 0.0, 0.8333, 0.4358], ["Ga", 1.0, 0.3333, 0.4358], ["N", 0.0, 0.5, 0.4221], ["N", 0.1667, 0.8333, 0.4221], ["N", 0.0, 0.0, 0.4221], ["N", 0.1667, 0.3333, 0.4221], ["N", 0.3333, 0.6667, 0.4221], ["N", 0.3333, 0.1667, 0.4221], ["N", 0.5, 0.5, 0.4221], ["N", 0.6667, 0.8333, 0.4221], ["N", 0.5, 0.0, 0.4221], ["N", 0.6667, 0.3333, 0.4221], ["N", 0.8333, 0.6667, 0.4221], ["N", 0.8333, 0.1667, 0.4221], ["Ga", 0.0, 0.5, 0.38], ["Ga", 0.1667, 0.8333, 0.38], ["Ga", 0.0, 0.0, 0.38], ["Ga", 0.1667, 0.3333, 0.38], ["Ga", 0.3333, 0.6667, 0.38], ["Ga", 0.3333, 0.1667, 0.38], ["Ga", 0.5, 0.5, 0.38], ["Ga", 0.6667, 0.8333, 0.38], ["Ga", 0.5, 0.0, 0.38], ["Ga", 0.6667, 0.3333, 0.38], ["Ga", 0.8333, 0.6667, 0.38], ["Ga", 0.8333, 0.1667, 0.38], ["N", 0.1667, 0.6667, 0.3662], ["N", 0.3333, 1.0, 0.3662], ["N", 0.1667, 0.1667, 0.3662], ["N", 0.3333, 0.5, 0.3662], ["N", 0.5, 0.8333, 0.3662], ["N", 0.5, 0.3333, 0.3662], ["N", 0.6667, 0.6667, 0.3662], ["N", 0.8333, 1.0, 0.3662], ["N", 0.6667, 0.1667, 0.3662], ["N", 0.8333, 0.5, 0.3662], ["N", 0.0, 0.8333, 0.3662], ["N", 1.0, 0.3333, 0.3662], ["H", 0.3333, 1.0, 0.3443], ["H", 0.1667, 0.1667, 0.3443], ["H", 0.3333, 0.5, 0.3443], ["H", 0.5, 0.8333, 0.3443], ["H", 0.6667, 0.6667, 0.3443], ["H", 0.6667, 0.1667, 0.3443], ["H", 0.8333, 0.5, 0.3443], ["H", 0.0, 0.8333, 0.3443], ["H", 1.0, 0.3333, 0.3443], ["Ga", 0.9912, 0.4955, 0.0006], ["Ga", 0.1679, 0.8322, 0.9981], ["Ga", 0.0053, 0.9972, 0.9985], ["Ga", 0.1635, 0.337, 0.0004], ["Ga", 0.3344, 0.6671, 0.0005], ["Ga", 0.3321, 0.167, 0.9983], ["Ga", 0.4952, 0.4979, 0.003], ["Ga", 0.6666, 0.8346, 0.999], ["Ga", 0.4993, 0.9945, 0.9981], ["Ga", 0.6591, 0.3301, 0.0009], ["Ga", 0.8335, 0.6678, 0.002], ["Ga", 0.833, 0.1624, 0.0008], ["N", 0.1623, 0.6631, 0.0125], ["N", 0.334, 0.0005, 0.0125], ["N", 0.1665, 0.17, 0.0124], ["N", 0.3281, 0.4998, 0.0153], ["N", 0.5009, 0.8312, 0.0145], ["N", 0.4944, 0.3298, 0.0148], ["N", 0.6654, 0.6674, 0.0133], ["N", 0.8382, 0.9979, 0.0132], ["N", 0.665, 0.1641, 0.0125], ["N", 0.8275, 0.4971, 0.0147], ["N", 0.0031, 0.832, 0.0139], ["N", 0.9959, 0.3319, 0.0142], ["Ga", 0.1661, 0.6667, 0.0552], ["Ga", 0.3338, 0.0003, 0.0548], ["Ga", 0.167, 0.1673, 0.0551], ["Ga", 0.332, 0.5002, 0.0565], ["Ga", 0.5004, 0.8333, 0.0558], ["Ga", 0.4987, 0.332, 0.0563], ["Ga", 0.6666, 0.6676, 0.0558], ["Ga", 0.8344, 0.9994, 0.0554], ["Ga", 0.6658, 0.1657, 0.0553], ["Ga", 0.8326, 0.4994, 0.0563], ["Ga", 0.0014, 0.8338, 0.0557], ["Ga", 0.9997, 0.3332, 0.0561], ["N", 0.0, 0.5, 0.0696], ["N", 0.1667, 0.8333, 0.0696], ["N", 0.0, 0.0, 0.0696], ["N", 0.1667, 0.3333, 0.0696], ["N", 0.3333, 0.6667, 0.0696], ["N", 0.3333, 0.1667, 0.0696], ["N", 0.5, 0.5, 0.0696], ["N", 0.6667, 0.8333, 0.0696], ["N", 0.5, 0.0, 0.0696], ["N", 0.6667, 0.3333, 0.0696], ["N", 0.8333, 0.6667, 0.0696], ["N", 0.8333, 0.1667, 0.0696], ["Ga", 0.0, 0.5, 0.1117], ["Ga", 0.1667, 0.8333, 0.1117], ["Ga", 0.0, 0.0, 0.1117], ["Ga", 0.1667, 0.3333, 0.1117], ["Ga", 0.3333, 0.6667, 0.1117], ["Ga", 0.3333, 0.1667, 0.1117], ["Ga", 0.5, 0.5, 0.1117], ["Ga", 0.6667, 0.8333, 0.1117], ["Ga", 0.5, 0.0, 0.1117], ["Ga", 0.6667, 0.3333, 0.1117], ["Ga", 0.8333, 0.6667, 0.1117], ["Ga", 0.8333, 0.1667, 0.1117], ["N", 0.1667, 0.6667, 0.1255], ["N", 0.3333, 1.0, 0.1255], ["N", 0.1667, 0.1667, 0.1255], ["N", 0.3333, 0.5, 0.1255], ["N", 0.5, 0.8333, 0.1255], ["N", 0.5, 0.3333, 0.1255], ["N", 0.6667, 0.6667, 0.1255], ["N", 0.8333, 1.0, 0.1255], ["N", 0.6667, 0.1667, 0.1255], ["N", 0.8333, 0.5, 0.1255], ["N", 0.0, 0.8333, 0.1255], ["N", 1.0, 0.3333, 0.1255], ["Ga", 0.1667, 0.6667, 0.1676], ["Ga", 0.3333, 1.0, 0.1676], ["Ga", 0.1667, 0.1667, 0.1676], ["Ga", 0.3333, 0.5, 0.1676], ["Ga", 0.5, 0.8333, 0.1676], ["Ga", 0.5, 0.3333, 0.1676], ["Ga", 0.6667, 0.6667, 0.1676], ["Ga", 0.8333, 1.0, 0.1676], ["Ga", 0.6667, 0.1667, 0.1676], ["Ga", 0.8333, 0.5, 0.1676], ["Ga", 0.0, 0.8333, 0.1676], ["Ga", 1.0, 0.3333, 0.1676], ["N", 0.0, 0.5, 0.1813], ["N", 0.1667, 0.8333, 0.1813], ["N", 0.0, 0.0, 0.1813], ["N", 0.1667, 0.3333, 0.1813], ["N", 0.3333, 0.6667, 0.1813], ["N", 0.3333, 0.1667, 0.1813], ["N", 0.5, 0.5, 0.1813], ["N", 0.6667, 0.8333, 0.1813], ["N", 0.5, 0.0, 0.1813], ["N", 0.6667, 0.3333, 0.1813], ["N", 0.8333, 0.6667, 0.1813], ["N", 0.8333, 0.1667, 0.1813], ["Ga", 0.0, 0.5, 0.2234], ["Ga", 0.1667, 0.8333, 0.2234], ["Ga", 0.0, 0.0, 0.2234], ["Ga", 0.1667, 0.3333, 0.2234], ["Ga", 0.3333, 0.6667, 0.2234], ["Ga", 0.3333, 0.1667, 0.2234], ["Ga", 0.5, 0.5, 0.2234], ["Ga", 0.6667, 0.8333, 0.2234], ["Ga", 0.5, 0.0, 0.2234], ["Ga", 0.6667, 0.3333, 0.2234], ["Ga", 0.8333, 0.6667, 0.2234], ["Ga", 0.8333, 0.1667, 0.2234], ["N", 0.1667, 0.6667, 0.2372], ["N", 0.3333, 1.0, 0.2372], ["N", 0.1667, 0.1667, 0.2372], ["N", 0.3333, 0.5, 0.2372], ["N", 0.5, 0.8333, 0.2372], ["N", 0.5, 0.3333, 0.2372], ["N", 0.6667, 0.6667, 0.2372], ["N", 0.8333, 1.0, 0.2372], ["N", 0.6667, 0.1667, 0.2372], ["N", 0.8333, 0.5, 0.2372], ["N", 0.0, 0.8333, 0.2372], ["N", 1.0, 0.3333, 0.2372], ["H", 0.3333, 1.0, 0.2591], ["H", 0.1667, 0.1667, 0.2591], ["H", 0.3333, 0.5, 0.2591], ["H", 0.5, 0.8333, 0.2591], ["H", 0.6667, 0.6667, 0.2591], ["H", 0.6667, 0.1667, 0.2591], ["H", 0.8333, 0.5, 0.2591], ["H", 0.0, 0.8333, 0.2591], ["H", 1.0, 0.3333, 0.2591], ["Al", 0.8051, 0.4712, 0.7167], ["Ta", 0.9, 0.1335, 0.7911], ["O", 0.179, 0.8431, 0.8304], ["O", 0.7432, 0.2657, 0.7745], ["O", 0.3967, 0.4396, 0.7496], ["O", 0.3536, 0.9732, 0.9167], ["O", 0.3412, 0.6644, 0.9605], ["O", 0.7901, 0.5868, 0.6931], ["O", 0.8978, 0.5559, 0.9072], ["O", 0.0057, 0.326, 0.7839], ["O", 0.3365, 0.1717, 0.9575], ["Ta", 0.7153, 0.005, 0.9338], ["O", 0.7937, 0.7973, 0.8313], ["Ta", 0.5366, 0.1021, 0.8951], ["O", 0.5103, 0.5297, 0.6459], ["O", 0.6712, 0.1642, 0.924], ["Ta", 0.9252, 0.2793, 0.8698], ["O", 0.2124, 0.817, 0.6418], ["O", 0.5393, 0.5798, 0.7029], ["O", 0.0646, 0.0011, 0.857], ["O", 0.7032, 0.9742, 0.793], ["O", 0.9584, 0.3249, 0.9087], ["Al", 0.6817, 0.9193, 0.7553], ["O", 0.2195, 0.0321, 0.7897], ["O", 0.8559, 0.0133, 0.9098], ["Ta", 0.4249, 0.7637, 0.8777], ["O", 0.5276, 0.3054, 0.806], ["Al", 0.962, 0.9486, 0.8929], ["O", 0.9398, 0.5199, 0.743], ["O", 0.5607, 0.9148, 0.9074], ["O", 0.4662, 0.9598, 0.8627], ["Ta", 0.2753, 0.4388, 0.72], ["Ta", 0.3396, 0.7897, 0.7333], ["O", 0.8182, 0.3446, 0.697], ["O", 0.8259, 0.4952, 0.8059], ["Ta", 0.0838, 0.9369, 0.8155], ["O", 0.2601, 0.5379, 0.6858], ["O", 0.4475, 0.4754, 0.9651], ["Al", 0.0118, 0.1345, 0.7267], ["O", 0.988, 0.4495, 0.8526], ["O", 0.0428, 0.5296, 0.6448], ["O", 0.5071, 0.9551, 0.9604], ["O", 0.9559, 0.7825, 0.7931], ["O", 0.5349, 0.0662, 0.809], ["O", 0.674, 0.765, 0.7464], ["O", 0.7206, 0.13, 0.8716], ["Al", 0.9797, 0.3291, 0.9455], ["O", 0.8371, 0.1679, 0.8282], ["O", 0.6414, 0.5928, 0.7859], ["O", 0.7243, 0.0543, 0.6899], ["O", 0.5997, 0.8435, 0.8465], ["Ta", 0.265, 0.0385, 0.7437], ["O", 0.2883, 0.3275, 0.6886], ["Al", 0.1764, 0.1746, 0.8705], ["O", 0.7174, 0.3327, 0.6411], ["Ta", 0.8266, 0.9992, 0.6666], ["Ta", 0.1023, 0.6464, 0.8355], ["O", 0.2852, 0.0262, 0.7037], ["O", 0.3358, 0.2707, 0.8537], ["O", 0.3392, 0.642, 0.6389], ["Ta", 0.2094, 0.6659, 0.6606], ["O", 0.1489, 0.1051, 0.9063], ["O", 0.8515, 0.6625, 0.9624], ["O", 0.541, 0.197, 0.6883], ["Ta", 0.9157, 0.4379, 0.7784], ["O", 0.4562, 0.2223, 0.9064], ["O", 0.5103, 0.6563, 0.8811], ["O", 0.634, 0.3533, 0.962], ["O", 0.2898, 0.1372, 0.6475], ["O", 0.6379, 0.5454, 0.8464], ["O", 0.2015, 0.3352, 0.6404], ["O", 0.9322, 0.4485, 0.9611], ["O", 0.6922, 0.8449, 0.6425], ["O", 0.81, 0.143, 0.6418], ["O", 0.0108, 0.0696, 0.8041], ["O", 0.0989, 0.3176, 0.7308], ["Ta", 0.5894, 0.5682, 0.7435], ["O", 0.2922, 0.609, 0.7408], ["Al", 0.1571, 0.181, 0.6625], ["O", 0.8044, 0.6679, 0.6403], ["O", 0.3076, 0.7115, 0.9098], ["Al", 0.3543, 0.828, 0.9405], ["Al", 0.9206, 0.6973, 0.8869], ["O", 0.209, 0.844, 0.9585], ["Ta", 0.6992, 0.6582, 0.6721], ["O", 0.8129, 0.7748, 0.8857], ["Al", 0.5645, 0.1977, 0.7834], ["Ta", 0.1899, 0.9915, 0.9337], ["Ta", 0.6983, 0.2098, 0.6711], ["Al", 0.6702, 0.7262, 0.8605], ["O", 0.6723, 0.4597, 0.7396], ["O", 0.0641, 0.9841, 0.9616], ["O", 0.0917, 0.5889, 0.7983], ["Ta", 0.799, 0.5056, 0.9413], ["O", 0.6424, 0.4959, 0.9203], ["O", 0.526, 0.9069, 0.7422], ["O", 0.4483, 0.1533, 0.7546], ["O", 0.0447, 0.8483, 0.9079], ["O", 0.6978, 0.8698, 0.9601], ["O", 0.2711, 0.6694, 0.8513], ["O", 0.8562, 0.1645, 0.9607], ["Al", 0.3858, 0.0799, 0.6704], ["Ta", 0.4655, 0.3518, 0.9332], ["O", 0.4952, 0.0436, 0.6458], ["O", 0.0026, 0.0456, 0.6413], ["Ta", 0.5205, 0.3457, 0.8433], ["O", 0.1486, 0.3784, 0.9603], ["O", 0.2896, 0.783, 0.6952], ["Ta", 0.7838, 0.6456, 0.8115], ["O", 0.228, 0.8495, 0.7514], ["O", 0.9456, 0.6654, 0.8514], ["O", 0.0682, 0.2442, 0.8647], ["O", 0.345, 0.4091, 0.9178], ["O", 0.5889, 0.2495, 0.8632], ["Al", 0.3203, 0.5041, 0.9461], ["O", 0.01, 0.1174, 0.6893], ["Ta", 0.6364, 0.0224, 0.8339], ["O", 0.1275, 0.089, 0.7413], ["O", 0.7985, 0.8379, 0.689], ["O", 0.8598, 0.0646, 0.7495], ["Al", 0.3399, 0.4743, 0.6602]]}, "definitions": "The barrier for holes is the channel's valence edge less the insulator's, and that for electrons is the insulator's conduction edge less the channel's. By our own rule, the glass's valence edge passes over one filled level for every 20 anions, which in oxides usually puts it 0.2 to 0.7 eV under the highest, and with nitrogen can put it further. Its conduction edge passes over up to as many empty levels that are spread over fewer than ten atoms.", "run_times": ["r²SCAN and HSE06 on the channel's crystal (4 atoms): 11 s on 16 vCPUs (Intel Xeon).", "melt, quench and vibrations of the glass with PET-MAD, 6 runs (105 atoms): 1,544 to 1,998 s each on 4 vCPUs (AMD EPYC, Intel Xeon).", "r²SCAN relaxation of the glass in the DFT code, 6 runs (105 atoms): 143 to 488 s each on 16 vCPUs (AMD EPYC).", "levels of the glass in the DFT code, once with HSE06 and twice with dielectric-dependent PBE0, 6 runs (105 atoms): 181 to 343 s each on 16 vCPUs (AMD EPYC).", "melt and quench of the insulator on the channel with PET-MAD, 10 runs (289 atoms): 685 to 1,797 s each on 16 vCPUs (AMD EPYC, Intel Xeon).", "r²SCAN relaxation of the stack in the DFT code, 10 runs (379 atoms): 431 to 645 s each on 16 vCPUs (AMD EPYC, Intel Xeon)."]}